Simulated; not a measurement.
{"series": "On fluorinated wurtzite ZnO(10-10), with 11.9 F per nm², one Zn atom takes one HCOO after another", "what_changes": "their number", "about": "These values are gathered from the members' own records, and the series may have further members that aren't given here. A pair of members is compared in the methods that have both. The methods disagree on it if two put it in opposite orders, each by more than any stated margin, and it's otherwise too close to tell if one is within that margin. Signs are counted likewise. A percentage is null where the mean size is within the margin. Agreement between methods doesn't show that they're right.", "quantities": [{"quantity": "the energy to take up the last ligand from its acid, in eV", "methods_and_checks": ["A model of a step in thermal atomic layer etching. Materials and reagents are varied systematically, so this pair needn't be a known or workable etch. Each value is the energy of its equation's right side less the left, so a large positive one is a very unfavourable step. What isn't in square brackets is a gas. Each gas is the one written molecule, though some would condense or form dimers, as those of Al and Ga do strongly. Plane-wave PAW DFT, with no zero-point terms. Learned potentials proposed the structures, r²SCAN+rVV10 converged them, and any other method is a single point on those. RPBE has no dispersion term, so can put a state that dispersion binds, as it does a large adsorbed molecule, far too high. This sort missed our check against the temperatures at which chlorosilanes and TiCl₄ begin to etch fluoride powders, which tests only an order. Over 17 cases, the energy of an atom's whole removal from one flat face in r²SCAN+rVV10 put 28 of 38 like pairs (74%) in the measured order, where the mark was 75% and chance gives 50%. Those cases rest on seven slabs, and no other ligand or sort of surface was tested. With two or more ligands on the atom, one search alone can miss a far lower form. "], "members": [{"member": "1", "note": "[surface] + HCOOH → [Zn with 1 HCOO] + HF. With 1 HCOO, 1 of the surface's own O has changed site. That state's energy includes this, on which the methods can differ much. With 1 HCOO, the Zn atom has moved 4.7 Å from its site, and is already partly removed. The whole face can rebuild to a lower form.", "r²SCAN+rVV10": -0.69, "HSE06-D3(BJ)": -0.6, "rev-vdW-DF2": -0.48, "RPBE": 0.01, "ωB97M-V": -0.7}, {"member": "2", "note": "[Zn with 1 HCOO] + HCOOH → [Zn with 2 HCOO] + HF. With 1 HCOO, 1 of the surface's own O has changed site. That state's energy includes this, on which the methods can differ much. With 1 HCOO, the Zn atom has moved 4.7 Å from its site, and is already partly removed. With 2 HCOO, 1 of the surface's own O has changed site. That state's energy includes this, on which the methods can differ much. With 2 HCOO, the Zn atom has moved 4.3 Å from its site, and is already partly removed. The whole face can rebuild to a lower form.", "r²SCAN+rVV10": -0.56, "HSE06-D3(BJ)": -0.45, "rev-vdW-DF2": -0.35, "RPBE": 0.19, "ωB97M-V": -0.55}], "agreement": {"margin": 0.03, "all methods but RPBE": {"on_each_member's_sign": {"agree": 2, "disagree": 0}, "on_each_pair's_order": {"agree": 1, "disagree": 0}}, "all methods": {"on_each_member's_sign": {"agree": 0, "disagree": 1, "too_close_to_tell": 1}, "on_each_pair's_order": {"agree": 1, "disagree": 0}}, "HSE06-D3(BJ) against r²SCAN+rVV10": {"on_each_member's_sign": {"agree": 2, "disagree": 0}, "on_each_pair's_order": {"agree": 1, "disagree": 0}, "mean_difference": 0.1, "mean_absolute_difference_as_percent_of_the_mean_size": 16.0, "mean_absolute_difference_in_changes_between_members_as_percent_of_their_mean_size": 15.4}, "rev-vdW-DF2 against r²SCAN+rVV10": {"on_each_member's_sign": {"agree": 2, "disagree": 0}, "on_each_pair's_order": {"agree": 1, "disagree": 0}, "mean_difference": 0.21, "mean_absolute_difference_as_percent_of_the_mean_size": 33.6, "mean_absolute_difference_in_changes_between_members_as_percent_of_their_mean_size": 0.0}, "ωB97M-V against r²SCAN+rVV10": {"on_each_member's_sign": {"agree": 2, "disagree": 0}, "on_each_pair's_order": {"agree": 1, "disagree": 0}, "mean_difference": 0.0, "mean_absolute_difference_as_percent_of_the_mean_size": 1.6, "mean_absolute_difference_in_changes_between_members_as_percent_of_their_mean_size": 15.4}, "RPBE against r²SCAN+rVV10": {"on_each_member's_sign": {"agree": 0, "disagree": 1, "too_close_to_tell": 1}, "on_each_pair's_order": {"agree": 1, "disagree": 0}, "mean_difference": 0.725, "mean_absolute_difference_as_percent_of_the_mean_size": 116.0, "mean_absolute_difference_in_changes_between_members_as_percent_of_their_mean_size": 38.5}}}, {"quantity": "the energy for the atom to leave with its ligands, in eV", "methods_and_checks": ["A model of a step in thermal atomic layer etching. Materials and reagents are varied systematically, so this pair needn't be a known or workable etch. Each value is the energy of its equation's right side less the left, so a large positive one is a very unfavourable step. What isn't in square brackets is a gas. Each gas is the one written molecule, though some would condense or form dimers, as those of Al and Ga do strongly. Plane-wave PAW DFT, with no zero-point terms. Learned potentials proposed the structures, r²SCAN+rVV10 converged them, and any other method is a single point on those. RPBE has no dispersion term, so can put a state that dispersion binds, as it does a large adsorbed molecule, far too high. This sort missed our check against the temperatures at which chlorosilanes and TiCl₄ begin to etch fluoride powders, which tests only an order. Over 17 cases, the energy of an atom's whole removal from one flat face in r²SCAN+rVV10 put 28 of 38 like pairs (74%) in the measured order, where the mark was 75% and chance gives 50%. Those cases rest on seven slabs, and no other ligand or sort of surface was tested. With two or more ligands on the atom, one search alone can miss a far lower form. "], "members": [{"member": "1", "note": "[Zn with 1 HCOO] → [vacancy] + ZnF(HCOO). With 1 HCOO, 1 of the surface's own O has changed site. That state's energy includes this, on which the methods can differ much. With 1 HCOO, the Zn atom has moved 4.7 Å from its site, and is already partly removed. Around the vacancy, 1 of the surface's own O has changed site. That state's energy includes this, on which the methods can differ much. The whole face can rebuild to a lower form.", "r²SCAN+rVV10": 3.28, "HSE06-D3(BJ)": 3.01, "rev-vdW-DF2": 2.6, "RPBE": 1.38, "ωB97M-V": 3.19}, {"member": "2", "note": "[Zn with 2 HCOO] → [vacancy] + Zn(HCOO)₂. With 2 HCOO, 1 of the surface's own O has changed site. That state's energy includes this, on which the methods can differ much. With 2 HCOO, the Zn atom has moved 4.3 Å from its site, and is already partly removed. Around the vacancy, 1 of the surface's own O has changed site. That state's energy includes this, on which the methods can differ much. The whole face can rebuild to a lower form.", "r²SCAN+rVV10": 3.49, "HSE06-D3(BJ)": 3.14, "rev-vdW-DF2": 2.71, "RPBE": 1.04, "ωB97M-V": 3.41}], "agreement": {"margin": 0.03, "all methods but RPBE": {"on_each_member's_sign": {"agree": 2, "disagree": 0}, "on_each_pair's_order": {"agree": 1, "disagree": 0}}, "all methods": {"on_each_member's_sign": {"agree": 2, "disagree": 0}, "on_each_pair's_order": {"agree": 0, "disagree": 1}}, "HSE06-D3(BJ) against r²SCAN+rVV10": {"on_each_member's_sign": {"agree": 2, "disagree": 0}, "on_each_pair's_order": {"agree": 1, "disagree": 0}, "mean_difference": -0.31, "mean_absolute_difference_as_percent_of_the_mean_size": 9.2, "mean_absolute_difference_in_changes_between_members_as_percent_of_their_mean_size": 38.1}, "rev-vdW-DF2 against r²SCAN+rVV10": {"on_each_member's_sign": {"agree": 2, "disagree": 0}, "on_each_pair's_order": {"agree": 1, "disagree": 0}, "mean_difference": -0.73, "mean_absolute_difference_as_percent_of_the_mean_size": 21.6, "mean_absolute_difference_in_changes_between_members_as_percent_of_their_mean_size": 47.6}, "ωB97M-V against r²SCAN+rVV10": {"on_each_member's_sign": {"agree": 2, "disagree": 0}, "on_each_pair's_order": {"agree": 1, "disagree": 0}, "mean_difference": -0.085, "mean_absolute_difference_as_percent_of_the_mean_size": 2.5, "mean_absolute_difference_in_changes_between_members_as_percent_of_their_mean_size": 4.8}, "RPBE against r²SCAN+rVV10": {"on_each_member's_sign": {"agree": 2, "disagree": 0}, "on_each_pair's_order": {"agree": 0, "disagree": 1}, "mean_difference": -2.17, "mean_absolute_difference_as_percent_of_the_mean_size": 64.3, "mean_absolute_difference_in_changes_between_members_as_percent_of_their_mean_size": 261.9}}}, {"quantity": "the energy of the whole removal from this site, in eV", "methods_and_checks": ["A model of a step in thermal atomic layer etching. Materials and reagents are varied systematically, so this pair needn't be a known or workable etch. Each value is the energy of its equation's right side less the left, so a large positive one is a very unfavourable step. What isn't in square brackets is a gas. Each gas is the one written molecule, though some would condense or form dimers, as those of Al and Ga do strongly. Plane-wave PAW DFT, with no zero-point terms. Learned potentials proposed the structures, r²SCAN+rVV10 converged them, and any other method is a single point on those. RPBE has no dispersion term, so can put a state that dispersion binds, as it does a large adsorbed molecule, far too high. This sort missed our check against the temperatures at which chlorosilanes and TiCl₄ begin to etch fluoride powders, which tests only an order. Over 17 cases, the energy of an atom's whole removal from one flat face in r²SCAN+rVV10 put 28 of 38 like pairs (74%) in the measured order, where the mark was 75% and chance gives 50%. Those cases rest on seven slabs, and no other ligand or sort of surface was tested. With two or more ligands on the atom, one search alone can miss a far lower form. "], "members": [{"member": "1", "note": "[surface] + HCOOH → [vacancy] + ZnF(HCOO) + HF. Around the vacancy, 1 of the surface's own O has changed site. That state's energy includes this, on which the methods can differ much. The whole face can rebuild to a lower form.", "r²SCAN+rVV10": 2.59, "HSE06-D3(BJ)": 2.41, "rev-vdW-DF2": 2.12, "RPBE": 1.39, "ωB97M-V": 2.5}, {"member": "2", "note": "[surface] + 2 HCOOH → [vacancy] + Zn(HCOO)₂ + 2 HF. Around the vacancy, 1 of the surface's own O has changed site. That state's energy includes this, on which the methods can differ much. The whole face can rebuild to a lower form.", "r²SCAN+rVV10": 2.24, "HSE06-D3(BJ)": 2.08, "rev-vdW-DF2": 1.87, "RPBE": 1.24, "ωB97M-V": 2.17}], "agreement": {"margin": 0.03, "all methods but RPBE": {"on_each_member's_sign": {"agree": 2, "disagree": 0}, "on_each_pair's_order": {"agree": 1, "disagree": 0}}, "all methods": {"on_each_member's_sign": {"agree": 2, "disagree": 0}, "on_each_pair's_order": {"agree": 1, "disagree": 0}}, "HSE06-D3(BJ) against r²SCAN+rVV10": {"on_each_member's_sign": {"agree": 2, "disagree": 0}, "on_each_pair's_order": {"agree": 1, "disagree": 0}, "mean_difference": -0.17, "mean_absolute_difference_as_percent_of_the_mean_size": 7.0, "mean_absolute_difference_in_changes_between_members_as_percent_of_their_mean_size": 5.7}, "rev-vdW-DF2 against r²SCAN+rVV10": {"on_each_member's_sign": {"agree": 2, "disagree": 0}, "on_each_pair's_order": {"agree": 1, "disagree": 0}, "mean_difference": -0.42, "mean_absolute_difference_as_percent_of_the_mean_size": 17.4, "mean_absolute_difference_in_changes_between_members_as_percent_of_their_mean_size": 28.6}, "ωB97M-V against r²SCAN+rVV10": {"on_each_member's_sign": {"agree": 2, "disagree": 0}, "on_each_pair's_order": {"agree": 1, "disagree": 0}, "mean_difference": -0.08, "mean_absolute_difference_as_percent_of_the_mean_size": 3.3, "mean_absolute_difference_in_changes_between_members_as_percent_of_their_mean_size": 5.7}, "RPBE against r²SCAN+rVV10": {"on_each_member's_sign": {"agree": 2, "disagree": 0}, "on_each_pair's_order": {"agree": 1, "disagree": 0}, "mean_difference": -1.1, "mean_absolute_difference_as_percent_of_the_mean_size": 45.5, "mean_absolute_difference_in_changes_between_members_as_percent_of_their_mean_size": 57.1}}}]}